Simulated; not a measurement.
{"formula": "Ca2CuZn6", "space_group": "P-3m1", "property": "optical response and colour of a metal", "method": {"name": "r²SCAN", "program": "dft", "known_error": "In our tests on 21 metals, its reflectance near 633 nm missed the measured one by 4 percentage points in the median, but by 19 to 28 in copper, TiN and AuAl₂, and in an earlier test by 38 in VN."}, "notes": ["The spectrum is that of independent particles, without local fields or spin–orbit coupling. The free electrons' damping isn't calculated, but taken as 0.1 eV. The transitions between bands are smeared by 0.1 eV, and their lifetimes, which would smooth peaks and dips, are left out.", "A reflectance is a flat surface's at normal incidence, and the colour is that of its mirror reflection in daylight. They and ε are means over polarisations. The film is free-standing and has that mean ε, and the sunlight is AM1.5G. The sphere is far smaller than the wavelength, and a value for a range is a mean over photon energy.", "The lowest plasmon is taken as the first energy at which ε₁ rises through zero with an ε₂ under 2, or under 5 if that zero is sharp. The strongest peak of energy loss can lie far higher. Over 8 eV ε₁ often grazes zero, so the plasmon can be many eV wide, and another zero could have counted. Its energy hasn't been tested against measurement."], "values": {"unscreened_plasma_energy_of_free_electrons_eV": 5.59, "least_unscreened_plasma_energy_over_polarisations_eV": 5.19, "polarisation_of_plasmon_and_onset": "across c", "lowest_plasmon_eV": 11.52, "interband_onset_eV": null, "reflectance_percent": {"450 nm": 74, "550 nm": 81, "633 nm": 82, "650 nm": 82}, "permittivity_at_633_nm": {"ε1": -22, "ε2": 13}, "interband_ε2": {"0.5 eV": 121, "0.75 eV": 74, "1 eV": 49, "1.25 eV": 40, "1.5 eV": 28, "2 eV": 12, "3 eV": 5.1, "5 eV": 4.2}, "plasmonic_quality_−ε1/ε2_at_633_nm": 1.7, "colour_CIELAB": {"L*": 92, "a*": -1, "b*": 5, "C*": 5}, "sunlight_absorbed_by_an_opaque_piece_percent": 21, "daylight_through_a_10_nm_film_percent": 28, "width_of_hyperbolic_range_eV": 0.0, "absorption_of_a_small_sphere_in_water_um2_per_um3": {"400 to 700 nm": 18, "700 to 1350 nm": 2.4}, "mean_interband_ε2_from_800_to_2500_nm": 57}, "structure": {"cell": {"a": 5.614, "c": 5.891}, "sites": [["Ca", "2d", "1/3", "2/3", 0.1395], ["Cu", "1a", 0, 0, 0], ["Zn", "6i", 0.1724, 0.8276, 0.6664]], "relaxed_in": "r²SCAN", "starting_structure": "a calculated one from the Alexandria database"}, "ground_state": {"method": "r²SCAN", "program": "dft", "energy_above_hull_meV_per_atom": 66, "magnetic_order": "none"}, "notes_on_the_results": {"notes": ["The free electrons' plasma energy is 5.59 eV (5.8 across c and 5.2 along c). The plasmon is given for light polarised across c, where the crystal conducts best. With the transitions between bands, the lowest plasmon lies at 11.52 eV, where that polarisation's ε₁ rises through zero and ε₂, with the free electrons' part, is 0.66.", "For light polarised across c, the ε₂ of the transitions between bands is already over 1 at 0.3 eV, the lowest energy that is looked at, so no onset is given. A clear window, in which it stays under 1 just above the plasmon, is looked for only where the plasmon lies under 5 eV.", "At 633 nm, depending on the polarisation, it reflects 80% across c and 86% along c, a contrast of 6 points.", "The absorption of a small sphere of it in water has no strong, clear peak between 0.5 and 5 eV, but rises to 128 μm² per μm³ by 5 eV. The sphere's plasmon needs ε₁ near −3.5 and a small ε₂."]}, "run_times": {"this_property": ["r²SCAN single point with independent-particle optics (9 atoms, 486 k-points, 116 bands, k·p interpolation between the k-points): 90 s on 4 vCPUs (Intel Xeon)."]}}